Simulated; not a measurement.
{"formula": "Li3YNp2Se6", "space_group": "C2/m", "property": "Bader charges", "method": {"name": "r²SCAN, with Bader's analysis of the density", "program": "our DFT code", "known_error": "In our tests on over 100 crystals, our DFT code's and VASP's mean charges of an element differed by 0.01 e in the median, and by about 0.3 e at most, in perchlorates, where our DFT code's match a calculation with all the electrons."}, "notes": ["A Bader charge is not an oxidation state: in a salt it's usually smaller, and in an alloy it also counts how the atoms share the space.", "Our own script averages the atoms' charges, and gives any maximum of the density on a bond between two like atoms of a non-metal or metalloid to those atoms.", "The values leave out spin–orbit coupling.", "The remaining notes are on the crystal's structure and ground state.", "A partly filled 5f shell has several states in r²SCAN, and a calculation can end in one that is up to 0.1 eV per atom above the lowest, with another gap and another ranking of the magnetic orders.", "The ground state's moments on neptunium are the spins alone, without the orbital moments that spin–orbit coupling brings. The real moments on neptunium, and their order, may be quite different, or they may vanish.", "r²SCAN puts the filled 5f levels of neptunium too high and the empty ones too low, so the real gap may be much wider than r²SCAN's.", "With spin–orbit coupling a gap in r²SCAN is usually too narrow, so it needn't be nearer the real one than the gap without.", "r²SCAN can choose the wrong magnetic order, or give one to a crystal that really has none."], "caution": "The crystal's structure or ground state is in some doubt; see the notes after the results.", "structure": {"cell": {"a": 7.191, "b": 12.459, "c": 6.91, "beta": 110.24}, "sites": [["Li", "2a", 0, 0, 0], ["Li", "4g", 0, 0.3364, 0], ["Y", "2d", 0, 0.5, 0.5], ["Np", "4h", 0, 0.167, 0.5], ["Se", "4i", 0.2578, 0, 0.7536], ["Se", "8j", 0.2519, 0.1631, 0.2449]], "relaxed_in": "r²SCAN", "starting_structure": "a calculated one from the Alexandria database"}, "values": {"mean_charges_e": {"Li": 0.91, "Y": 1.95, "Np": 1.78, "Se": -1.37}, "mean_basin_volumes_Å3": {"Li": 4.2, "Y": 15.1, "Np": 21.7, "Se": 36.5}}, "ground_state": {"method": "r²SCAN", "program": "our DFT code", "energy_above_hull_meV_per_atom": 11, "magnetic_order": "ferromagnetic"}, "notes_on_the_results": {"notes": ["The remaining notes are on the crystal's structure and ground state.", "The gap depends on the magnetic order: on the k-points of the final runs in r²SCAN, an order with opposed spins at +1.2 meV per Np has a gap about 0.4 eV wider than the given order's."]}, "run_times": {"this_property": ["Our DFT code, r²SCAN single point with Bader charges (12 atoms, 180 k-points, spin-polarised): 51 s on 16 vCPUs (Intel Xeon)."]}}